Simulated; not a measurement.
{"formula": "Ni7UO2(BO4)2(BO3)2", "space_group": "Pnnm", "property": "altermagnetism and spin splitting", "method": {"name": "r²SCAN+U (U = 2.4 eV on Ni and 1 eV on uranium)", "program": "dft", "known_error": "Its classing of a given order agreed with a second analysis for all 137 antiferromagnets in our tests, and r²SCAN overstated the largest splitting by 40% in the one metal that we set against photoemission (Yang et al., arXiv:2405.12575)."}, "notes": ["The remaining notes are on the crystal's structure and ground state.", "In our tests on oxides of divalent Mn or Ni, the gap in r²SCAN with a U was mostly too narrow, by up to 1.8 eV.", "With spin–orbit coupling a gap in r²SCAN+U is usually too narrow, so it needn't be nearer the real one than the gap without.", "r²SCAN+U can choose the wrong magnetic order, or give one to a crystal that really has none."], "caution": "Some of these results are doubtful; see the notes after them.", "structure": {"cell": {"a": 4.504, "b": 20.228, "c": 5.869}, "sites": [["Ni", "2a", 0, 0, 0], ["Ni", "4g", 0.4995, 0.2364, 0], ["Ni", "8h", 0.0035, 0.8706, 0.2514], ["U", "2c", 0, 0.5, 0], ["B", "4g", 0.0407, 0.3066, 0], ["B", "4g", 0.4312, 0.0879, 0], ["O", "4g", 0.2539, 0.914, 0], ["O", "4g", 0.2522, 0.6749, 0], ["O", "4g", 0.2794, 0.1522, 0], ["O", "4g", 0.29, 0.4308, 0], ["O", "8h", 0.2016, 0.2949, 0.1987], ["O", "8h", 0.2071, 0.5512, 0.2953]], "relaxed_in": "r²SCAN+U (U = 2.4 eV on Ni and 1 eV on uranium)", "starting_structure": "a measured one from the Crystallography Open Database"}, "values": {"is_altermagnet": true, "largest_spin_moment_within_a_sphere_μB": 1.69, "wave_type": "d", "mean_splitting_in_the_top_1_eV_of_filled_states_eV": 0.002, "mean_splitting_in_the_bottom_1_eV_of_empty_states_eV": 0.0, "largest_splitting_in_those_filled_states_eV": 0.029, "is_clearly_below_other_sorts_of_order": false, "best_other_order_less_best_altermagnet_meV_per_magnetic_atom": -0.6}, "ground_state": {"method": "r²SCAN+U", "program": "dft", "energy_above_hull_meV_per_atom": 0, "magnetic_order": "antiferromagnetic"}, "notes_on_the_results": {"notes": ["These values belong to the calculated collinear order, which may well not be the real one, and another order would have others. With no atom moved, an order that alternates from cell to cell lies 0.6 meV per Ni lower than the order that the search found.", "In the calculated order, spins are parallel out to 3.01 Å, and opposed in all of the Ni2–Ni3 pairs at 3.08 Å and in none at 3.45 Å. An element's sites are numbered as they come in the structure. The real crystal's pattern can be another.", "It is an altermagnet, of d-wave type. No translation or inversion takes one spin's atoms to the other's, but a twofold screw rotation does. So the two spins' bands are split, with a sign that changes across two surfaces through Γ. Of the orders that were searched, the best that isn't an altermagnet lies 0.6 meV per Ni higher. An order that alternates from cell to cell is no altermagnet. For each of the 7 distinct ways to double the cell, the one that is most like this order was also run, with no atom moved from this order's own relaxed structure. The lowest of those, which alternates across the (101) planes, lies 0.6 meV per Ni lower. The energy that is given for the best other order counts the lowest of the doubled cells too.", "The splittings leave out spin–orbit coupling, and are between each band and the same band of the other spin at its k-point. A mean splitting is over a mesh of 251 k-points that is skewed to keep off the planes where symmetry allows no splitting. The largest splitting found in the top 1 eV of the filled states is 0.029 eV, between −0.95 and −0.92 eV from the valence top, at a point near k = (0.34, 0.31, 0.49). Bands are paired in order of energy, which understates a splitting where they cross. Here k is in the reciprocal axes of the conventional cell.", "The remaining notes are on the crystal's structure and ground state.", "The ground state's band edges weren't searched for again with spin–orbit coupling, so its gap with that may be too wide."]}, "run_times": {"this_property": ["r²SCAN+U single point with band energies (56 atoms, 100 k-points, bands at 125 k-points, spin-polarised): 7.6 min on 16 vCPUs (Intel Xeon).", "r²SCAN+U single point, 5 runs (spin-polarised): from 2.5 min (56 atoms, 64 k-points) to 19 min (112 atoms, 32 k-points) on 16 vCPUs, summing to 51 min.", "r²SCAN+U single point, 3 runs (112 atoms, 32 k-points, spin-polarised): 6.5 to 12 min each on 32 vCPUs (Intel Xeon), summing to 30 min.", "Together these used 32 vCPU-hours."]}}